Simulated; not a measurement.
{"property": "binding energies and charge levels of a defect pair", "host": "rhombohedral LaAlO₃", "formula": "LaAlO3", "space_group": "R-3c", "defect": "F on a site of O next to a vacancy of Al", "symbol": "F_O–v_Al", "method": "The defects' values and the gaps are calculated by DFT, and not measured. The main ones are the hybrid HSE06's, with PBE0's and r²SCAN's beside them where those were obtained. The program is the DFT code, a plane-wave PAW code, at 420 eV, with one mean-value k-point in each supercell. In every functional the cell is held at r²SCAN's lattice, and the host's sites and the distances between them are r²SCAN's. At each charge r²SCAN relaxed many starts in the small cell (sites, bonds made or broken, spins and random moves), and the best of those in the main cell. HSE06 then relaxed the best few at the charges that might be stable, with further starts where a carrier might settle on one atom. PBE0, whose gap is wider, relaxed HSE06's lowest states again. Charged cells have Kumagai and Oba's correction (Phys. Rev. B 89, 195205), by our own code, with the static permittivity. Band edges are the perfect crystal's in the same functional, a hybrid's from a coarse mesh plus r²SCAN's change to a fine one, and they aren't shifted to the measured gap. A hybrid's band edges have the atoms where its own relaxed perfect supercell has them. As a check of the size, r²SCAN's lowest structures were relaxed again in the large cell. There is no spin–orbit coupling, dispersion term or vibrational energy. Each run's spin is collinear and fixed. Open shells with no net spin were tried only on dangling bonds in a covalent crystal, or where some moments had turned over by themselves. Holes on separate anions were mostly tried only with parallel spins, so their net spin is undecided.", "known_error": "Against 60 measured levels of pairs, most of them in Si and none a deep one in an oxide, this method's HSE06 missed by 0.09 eV on average and by at most 0.42, so close levels or spins may be in the wrong order, and 14 of the 60 came out metastable or at or beyond a band's edge. Against 18 measured binding energies HSE06 missed by 0.21 eV on average and by at most 0.74, nearly always binding too strongly. Other functionals' values weren't checked against measurements. Levels in wide-gap oxides and nitrides are probably less sure, since they move with the share of exact exchange. The large cell moved about 95% of r²SCAN's levels and bindings by 0.09 eV or less, though it tends to move a layered host's further. Searching 61 defects again, with three times the random moves, found a lower state in HSE06 for 5 of them, by 0.2 to 0.5 eV, and at 7 of 183 stable charges.", "definitions": "The two parts are nearest neighbours of their kinds of site, and an interstitial lies beside its partner or on an atom beside it. A binding energy is the separate parts' energy less the pair's, so it's positive where they attract. At a fixed charge the parts share it in the cheapest way that their counted states allow, which may leave a hole (h⁺) or an electron (e⁻) to the crystal. At a given Fermi level each has its own stable charge, and electrons come and go at that level. A neutral defect is the lowest of its neutral state and its charged ones with their carriers given to the crystal, at the band's edge or self-trapped. Each charge has the lowest sites, shape and spin that were found for it, so a level may join states on unlike sites. Levels are thermodynamic. Stable charges, structures and unlabelled values are HSE06's. A level at or just beyond an edge is of a localised state, and may lie inside the real gap, above all where HSE06's is too narrow. Another functional's values are for the same charges, from its own valence band, and may lie outside its own gap. They're left out where no such state was obtained in it, or its lowest isn't counted. A state isn't counted if a carrier has over 30% of its weight spread on the far half of the atoms, so shallow, hydrogen-like levels are missing, and such a donor or acceptor shows as charged across the gap. Nor is one in which the host breaks down at an extreme charge, by joining its anions with more holes than the parts bring or by further atoms leaving their sites, though most that have a milder charge's shape do count, as do most pairs with v_O at +2. Such states weren't searched in full. A state's energy is its cell's less the perfect cell's, with its electrons exchanged at the valence band's top and no reservoir for its atoms. Its nearest atoms are in Å from its middle. An atom's moment is the spin in its share of the cell, which can be a neighbour's dangling bond's. A small v is a vacancy.", "notes_with_values_in_HSE06_unless_they_name_another_method": ["Some of these results are doubtful; see the notes after them."], "band_gap_eV": {"HSE06": 5.46, "PBE0": 6.2, "r2SCAN": 4.4}, "binding_energies": {"at_fixed_charge": [{"reaction": "F_O(+1) + v_Al(+1) → F_O–v_Al(+2)", "binding_eV": {"HSE06": 0.83, "PBE0": 0.83}}, {"reaction": "F_O(+1) + v_Al(0) → F_O–v_Al(+1)", "binding_eV": {"HSE06": 0.99, "PBE0": 0.99, "r2SCAN": 1.0, "r2SCAN_in_the_large_cell": 0.95}}, {"reaction": "F_O(+1) + v_Al(-3) → F_O–v_Al(-2)", "binding_eV": {"HSE06": 1.16, "PBE0": 1.16, "r2SCAN": 1.17, "r2SCAN_in_the_large_cell": 1.12}}], "by_fermi_level_in_HSE06": [{"fermi_level": "the valence band's top", "reaction": "F_O(+1) + v_Al(+2) + e⁻ → F_O–v_Al(+2)", "binding_eV": {"HSE06": 0.24}}, {"fermi_level": "mid-gap", "reaction": "F_O(+1) + v_Al(-3) → F_O–v_Al(-2)", "binding_eV": {"HSE06": 1.16}}, {"fermi_level": "the conduction band's bottom", "reaction": "F_O(+1) + v_Al(-3) → F_O–v_Al(-2)", "binding_eV": {"HSE06": 1.16}}], "between_neutral_defects_in_HSE06": {"binding_eV": {"HSE06": 5.37}, "with_their_carriers_in_the_crystal": ["F_O(+1)"]}, "further_apart_in_r2SCAN": {"charge": -2, "about": "Some pairings beyond nearest neighbours, on the nearest pair's kinds of site, each relaxed once at its spin, with no search. A negative energy means that it's bound more strongly.", "pairings": [{"sites_apart_Å": 4.14, "energy_above_the_nearest_pair_eV": {"r2SCAN": 0.74}}, {"sites_apart_Å": 4.14, "energy_above_the_nearest_pair_eV": {"r2SCAN": 0.75}}, {"sites_apart_Å": 4.34, "energy_above_the_nearest_pair_eV": {"r2SCAN": 0.77}}, {"sites_apart_Å": 4.35, "energy_above_the_nearest_pair_eV": {"r2SCAN": 0.76}}]}}, "stable_charges_in_HSE06": [2, 1, -2], "charge_transition_levels": [{"transition": "(+2/+1)", "above_valence_band_eV": {"HSE06": 0.55, "PBE0": 0.93, "r2SCAN": -0.03, "r2SCAN_in_the_large_cell": -0.03}, "below_conduction_band_in_HSE06_eV": 4.92}, {"transition": "(+1/-2)", "above_valence_band_eV": {"HSE06": 1.05, "PBE0": 1.43, "r2SCAN": 0.26, "r2SCAN_in_the_large_cell": 0.24}, "below_conduction_band_in_HSE06_eV": 4.42}], "levels_of_metastable_charges_between": [{"transition": "(+1/0)", "above_valence_band_eV": {"HSE06": 1.09, "r2SCAN": 0.4}, "below_conduction_band_in_HSE06_eV": 4.37}, {"transition": "(0/-1)", "above_valence_band_eV": {"HSE06": 1.18, "r2SCAN": 0.09}, "below_conduction_band_in_HSE06_eV": 4.28}, {"transition": "(-1/-2)", "above_valence_band_eV": {"HSE06": 0.87, "r2SCAN": 0.27}, "below_conduction_band_in_HSE06_eV": 4.59}], "parts_alone": {"F_O": {"stable_charges_in_HSE06": [1], "charge_transition_levels": []}, "v_Al": {"stable_charges_in_HSE06": [2, 1, 0, -3], "charge_transition_levels": [{"transition": "(+2/+1)", "above_valence_band_eV": {"HSE06": 0.59, "PBE0": 0.97}, "below_conduction_band_in_HSE06_eV": 4.87}, {"transition": "(+1/0)", "above_valence_band_eV": {"HSE06": 0.71, "PBE0": 1.09}, "below_conduction_band_in_HSE06_eV": 4.75}, {"transition": "(0/-3)", "above_valence_band_eV": {"HSE06": 1.1, "PBE0": 1.48, "r2SCAN": 0.31, "r2SCAN_in_the_large_cell": 0.3}, "below_conduction_band_in_HSE06_eV": 4.36}], "levels_of_metastable_charges_between": [{"transition": "(0/-1)", "above_valence_band_eV": {"HSE06": 1.16, "PBE0": 1.55, "r2SCAN": 0.36, "r2SCAN_in_the_large_cell": 0.37}, "below_conduction_band_in_HSE06_eV": 4.3}, {"transition": "(-1/-2)", "above_valence_band_eV": {"HSE06": 1.27, "PBE0": 1.65, "r2SCAN": 0.23, "r2SCAN_in_the_large_cell": 0.21}, "below_conduction_band_in_HSE06_eV": 4.2}, {"transition": "(-2/-3)", "above_valence_band_eV": {"HSE06": 0.87, "PBE0": 1.25, "r2SCAN": 0.35, "r2SCAN_in_the_large_cell": 0.32}, "below_conduction_band_in_HSE06_eV": 4.59}]}}, "states": [{"method": "HSE06", "charge": 2, "stable_for_fermi_levels_eV": [0.0, 0.55], "net_spin_μB": 2, "structure": "One F lies 0.35 Å from a 6-fold site of O, with 1 Al at 1.84 Å and 4 La at 2.60 to 2.84 Å. A 6-fold site of Al is empty, 2.10 Å from the F. Of the host's other atoms, these have drawn together: O–O from 2.70 to 1.31 Å. Of the host's other atoms, these have drawn apart: Al–O from 1.90 to 2.51 Å and Al–O from 1.90 to 2.67 Å. Its largest moments, in μB, are 0.66 on O, 0.46 on O, 0.45 on O and 0.29 on O.", "energy_eV": {"HSE06": 304.986}, "of_which_Kumagai_Oba_correction_eV": 0.052, "nearest_atoms": ["F -0.78 -0.48 0.52", "O 0.41 -0.37 -1.68", "O -0.20 0.78 -1.63", "Al -1.99 -1.13 1.74", "O 0.63 1.99 0.77", "O 2.12 -0.73 0.48", "O 2.40 1.40 -1.49", "O -0.48 -1.78 2.69", "O -1.81 0.55 2.64", "O -2.03 -2.73 0.70", "O -3.37 -0.41 0.65", "La -2.06 -1.15 -1.64", "La 0.72 -2.75 0.63", "La -1.88 2.07 0.62", "La 0.76 0.51 2.70", "La 0.88 3.46 -1.59", "La 3.42 2.04 0.52", "La 3.49 -0.97 -1.64", "O -0.48 -3.24 -1.45", "La 0.88 0.53 -3.97", "O -3.07 1.28 -1.43", "O 3.33 -2.66 0.69"], "next_state_found": {"method": "HSE06", "higher_by_eV": {"HSE06": 0.03}, "net_spin_μB": 2, "structure": "One F lies on a 6-fold site of O, with 1 Al at 1.86 Å and 3 La at 2.46 to 2.74 Å. A 6-fold site of Al is empty, 2.09 Å from the F. Of the host's other atoms, these have drawn together: O–O from 2.68 to 1.31 Å. Of the host's other atoms, these have drawn apart: Al–O from 1.90 to 2.48 Å and Al–O from 1.90 to 2.75 Å. Its largest moments, in μB, are 0.65 on O, 0.47 on O, 0.45 on O and 0.29 on O."}}, {"method": "HSE06", "charge": 1, "stable_for_fermi_levels_eV": [0.55, 1.05], "net_spin_μB": 1, "structure": "One F lies 0.34 Å from a 6-fold site of O, with 1 Al at 1.84 Å and 4 La at 2.57 to 2.79 Å. A 6-fold site of Al is empty, 2.11 Å from the F. Of the host's other atoms, these have drawn together: O–O from 2.70 to 1.31 Å. Of the host's other atoms, these have drawn apart: Al–O from 1.90 to 2.58 Å and Al–O from 1.90 to 2.58 Å. Its largest moments, in μB, are 0.45 on O and 0.45 on O.", "energy_eV": {"HSE06": 305.534}, "of_which_Kumagai_Oba_correction_eV": -0.029, "nearest_atoms": ["F -0.80 -0.46 0.51", "O -0.15 0.67 -1.65", "O 0.50 -0.46 -1.66", "Al -1.97 -1.14 1.75", "O 0.58 2.06 0.69", "O 2.07 -0.54 0.69", "O 2.40 1.39 -1.51", "O -1.78 0.52 2.66", "O -0.44 -1.80 2.66", "La -2.03 -1.17 -1.63", "O -3.37 -0.41 0.68", "O -2.04 -2.72 0.69", "La 0.86 -2.66 0.63", "La -1.87 2.07 0.63", "La 0.83 0.48 2.58", "La 3.38 1.95 0.53", "La 0.89 3.44 -1.58", "La 3.43 -0.95 -1.58", "O -0.44 -3.25 -1.42", "O -3.04 1.25 -1.42", "La 0.90 0.52 -3.97"], "next_state_found": {"method": "HSE06", "higher_by_eV": {"HSE06": 0.12}, "net_spin_μB": 1, "structure": "One F lies 0.35 Å from a 6-fold site of O, with 1 Al at 1.85 Å and 3 La at 2.46 to 2.71 Å. A 6-fold site of Al is empty, 2.10 Å from the F. Of the host's other atoms, these have drawn together: O–O from 2.70 to 1.31 Å. Of the host's other atoms, these have drawn apart: Al–O from 1.90 to 2.59 Å and Al–O from 1.90 to 2.60 Å. Its largest moments, in μB, are 0.46 on O and 0.45 on O."}}, {"method": "HSE06", "charge": 0, "stable_for_fermi_levels_eV": null, "net_spin_μB": 0, "structure": "One O lies between the sites, with 1 O at 1.45 Å and 2 La at 2.32 to 2.38 Å. One F lies 0.32 Å from a 6-fold site of O, with 1 Al at 1.84 Å and 4 La at 2.58 to 2.80 Å. A 6-fold site of Al is empty, 1.57 Å from the O and 2.09 Å from the F. A 6-fold site of O is empty, 1.05 Å from the O and 2.64 Å from the F. The two empty sites are 1.90 Å apart. Those two atoms are 2.53 Å apart.", "energy_eV": {"HSE06": 306.624}, "of_which_Kumagai_Oba_correction_eV": 0}, {"method": "HSE06", "charge": -1, "stable_for_fermi_levels_eV": null, "net_spin_μB": 1, "structure": "One F lies on a 6-fold site of O, with 1 Al at 1.86 Å and 4 La at 2.50 to 2.89 Å. A 6-fold site of Al is empty, 2.04 Å from the F. Its largest moments, in μB, are 0.65 on O and 0.28 on O.", "energy_eV": {"HSE06": 307.802}, "of_which_Kumagai_Oba_correction_eV": 0.152}, {"method": "HSE06", "charge": -2, "stable_for_fermi_levels_eV": [1.05, 5.46], "net_spin_μB": 0, "structure": "One F lies on a 6-fold site of O, with 1 Al at 1.87 Å and 4 La at 2.51 to 2.81 Å. A 6-fold site of Al is empty, 2.02 Å from the F.", "energy_eV": {"HSE06": 308.674}, "of_which_Kumagai_Oba_correction_eV": 0.419, "nearest_atoms": ["F 0.68 0.48 -0.57", "Al 2.08 1.09 -1.66", "O -2.04 -1.46 1.73", "O -0.85 1.23 1.69", "O -2.18 0.20 -0.65", "O -0.46 -2.15 -0.62", "O 0.91 -1.12 1.73", "La -0.73 2.57 -0.45", "O 1.77 -0.49 -2.68", "O 0.74 2.00 -2.65", "O 3.23 0.10 -0.52", "O 2.20 2.58 -0.50", "La 1.96 1.03 1.70", "La -0.74 -0.50 -2.61", "La 1.91 -2.04 -0.46", "La -0.67 -0.48 3.60", "La -3.21 -1.94 -0.45", "La -3.22 1.00 1.59", "La -0.68 -3.43 1.58"]}], "search": {"charges_tried": [-4, -3, -2, -1, 0, 1, 2], "r2SCAN_relaxations_in_the_small_cell": 345, "r2SCAN_relaxations_in_the_main_cell": 38, "HSE06_relaxations": 41}, "host_crystal": {"lattice": "relaxed in r²SCAN", "primitive_cell_Å": ["-2.6840 1.5496 4.3700", "-2.6840 -1.5496 -4.3700", "0.0000 -3.0992 4.3700"], "atoms_Å": ["La -2.6840 -1.5496 -1.0925", "La -2.6840 -1.5496 5.4625", "Al 0.0000 0.0000 0.0000", "Al -2.6840 -1.5496 2.1850", "O -2.8458 0.0000 3.2775", "O -2.5221 -3.0992 1.0925", "O -3.9450 -2.4646 3.2775", "O -1.4229 -0.6346 1.0925", "O -1.2610 -2.1842 3.2775", "O -4.1069 -0.9150 1.0925"], "static_permittivity_in_r2SCAN_xx_yy_zz": [25.7, 25.7, 28.8], "supercells": {"small": {"atoms": 80, "nearest_image_Å": 10.7}, "main": {"atoms": 160, "nearest_image_Å": 13.1, "matrix": [[-1, 1, -1], [-1, 1, 3], [3, 1, -1]], "k_point": [0.23, -0.23, -0.25]}, "large": {"atoms": 330, "nearest_image_Å": 16.1}}}, "notes_on_the_results": {"notes_with_values_in_HSE06_unless_they_name_another_method": ["F_O–v_Al(+2) has more bonds between the host's anions than at -2, so its further holes may be held by the rearranged host as much as by the defect.", "F_O–v_Al(+1) has more bonds between the host's anions than at -2, so its further holes may be held by the rearranged host as much as by the defect.", "F_O–v_Al(0) has more of the host's atoms off their sites than at -2, so its further carriers may be held by the rearranged host as much as by the defect.", "F_O–v_Al(+2) has a state in which atoms of the host have joined or left their sites to take the further holes, which isn't counted. It would lie under the less positive charges for a Fermi level below 1.07 eV. The state that is given lies 0.60 eV above it.", "v_Al(+2) has another spin within 0.1 eV, so its spin is undecided.", "v_Al(+2) has more bonds between the host's anions than at -3, so its further holes may be held by the rearranged host as much as by the defect.", "v_Al(+1) has more bonds between the host's anions than at -3, so its further holes may be held by the rearranged host as much as by the defect.", "v_Al(+1) has a state in which atoms of the host have joined or left their sites to take the further holes, which isn't counted. It would lie under the less positive charges for a Fermi level below 1.16 eV. The state that is given lies 0.64 eV above it.", "v_Al(+2) has a state in which atoms of the host have joined or left their sites to take the further holes, which isn't counted. It would lie under the less positive charges for a Fermi level below 0.99 eV. The state that is given lies 0.68 eV above it.", "The search of v_Al(+2) was cut short, or few of its relaxations ended as this defect, so a lower state may be missing.", "The search of F_O–v_Al went no further than +2, though its parts alone reach +3 in all, so near the valence band a level may be missing and the binding too weak."]}, "run_times": ["search of many r²SCAN relaxations, four at a time, in the small cell, 12 runs (79 to 80 atoms): 431 to 2,988 s each on 16 vCPUs (AMD EPYC, Intel Xeon).", "r²SCAN relaxation, in the main cell, 43 runs: 46 to 580 s each on 8 vCPUs (AMD EPYC, Intel Xeon).", "HSE06 band edges, in the primitive cell (10 atoms): 12 s on 32 vCPUs (AMD EPYC).", "r²SCAN band edges, in the primitive cell, 2 runs (10 atoms): 6 to 11 s each on 32 vCPUs (AMD EPYC).", "HSE06 relaxation, in the main cell, 42 runs: 6 to 34 s each on one H100.", "r²SCAN relaxation, in the large cell, 4 runs: 5 to 19 s each on one H100.", "PBE0 relaxation, in the main cell, 4 runs: 6 to 10 s each on one H100.", "PBE0 band edges, in the primitive cell (10 atoms): 12 s on 32 vCPUs (AMD EPYC).", "HSE06 band edges, in the primitive cell (10 atoms): 35 s on 16 vCPUs (Intel Xeon).", "PBE0 band edges, in the primitive cell (10 atoms): 26 s on 16 vCPUs (Intel Xeon)."]}